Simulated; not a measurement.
{"formula": "Co", "space_group": "Fm-3m", "property": "thermal expansion", "method": {"name": "the quasi-harmonic approximation to first order (Grüneisen's relation), by finite displacements in r²SCAN", "program": "The DFT code for the forces and stresses, with our own scripts for the phonons and their sums", "known_error": "In our test of r²SCAN on 24 metals, mostly elements, the mean coefficient near 300 K was typically 10% from the measured one, and nine in ten were within 27%."}, "notes": ["The phonons are frozen waves at 10 special wavevectors, in supercells of up to 8 atoms, with the crystal pulled and pushed by up to 0.8%.", "The modes and the stiffness are kept as at 0 K, so above 300 K a real crystal's coefficient usually rises further than these do.", "The full quasi-harmonic approximation, which lets the crystal soften as it swells, is no surer than the first order. Here it takes each frequency as a straight line in the strain, which raised its value by 1 to 8% in our test on seven cubic crystals.", "Left out are defects, melting and other changes of phase, and any anharmonicity beyond the modes' shift with strain.", "The spins are held in their order of 0 K at every temperature, so the change of volume as that order is lost, as in Invar, is left out too, as is their heat capacity.", "In our test the first-order coefficient in plain r²SCAN was 15% too low for Ti, and 11% for Cu.", "In our test of r²SCAN on magnetic metals, the mean coefficient was 1% too high for Fe, 18% too high for Co, 19% too low for Ni (against values from memory), and 2.4 times the measured one for Cr, which is near its Néel point.", "The electrons are smeared by 0.25 eV, which weakens any anomaly that comes from the Fermi surface.", "A mean coefficient is over the directions, and at one temperature unless a range is named. The bulk moduli are Reuss's bound. Those at 0 and 300 K are the static lattice's at those temperatures' volumes, so they have only the softening that comes from swelling. The modes are grouped by frequency, and their Grüneisen parameters are weighted by heat capacity. Those, the thermal pressures and any compliances are at the volume of 0 K with zero-point motion, and the mean coefficient is the thermal pressure over three times the modulus there.", "The remaining notes are on the crystal's structure and ground state.", "A real form can lie above another if it is made at high pressure or temperature. DFT can also misrank two forms, as r²SCAN puts rutile above anatase, and hcp Co above bcc.", "r²SCAN can give a metal moments that are too large, or that the real one lacks, and can choose the wrong order."], "structure": {"cell": {"a": 3.513}, "sites": [["Co", "4a", 0, 0, 0]], "relaxed_in": "r²SCAN", "starting_structure": "a measured one from the Crystallography Open Database"}, "values": {"mean_linear_expansion_at_300_K_1e-6_per_K": 8.5, "mean_linear_expansion_by_temperature_1e-6_per_K": {"100 K": 4.6, "200 K": 7.7, "300 K": 8.5, "400 K": 8.9, "500 K": 9.0, "700 K": 9.1, "1000 K": 9.1, "1300 K": 9.1}, "mean_linear_expansion_from_300_to_1000_K_1e-6_per_K": 9.0, "fully_quasi_harmonic_expansion_at_300_K_1e-6_per_K": 8.9, "electrons_part_of_expansion_1e-6_per_K": -0.1, "mean_gruneisen_parameter_at_300_K": 1.47, "mean_frequency_by_third_of_the_modes_cm-1": {"lowest": 149, "middle": 209, "highest": 266}, "gruneisen_parameter_by_third_of_the_modes": {"lowest": 1.3, "middle": 1.5, "highest": 1.8}, "part_of_mean_expansion_by_third_of_the_modes_1e-6_per_K": {"lowest": 2.6, "middle": 2.9, "highest": 3.2}, "thermal_pressure_at_300_K_MPa_per_K": 5.2, "zero_point_swelling_percent_of_volume": 0.43, "volume_at_300_K_Å3_per_atom": 10.94, "density_at_300_K_g_per_cm3": 8.94, "static_bulk_modulus_GPa": 208, "bulk_modulus_at_0_K_GPa": 205, "bulk_modulus_at_300_K_GPa": 201, "heat_capacity_at_constant_pressure_at_300_K_J_per_K_mol_atoms": 23.6, "specific_heat_at_300_K_J_per_g_K": 0.401, "electrons_part_of_heat_capacity_J_per_K_mol_atoms": 0.5}, "measured": ["Measured on Co (P63/mmc): Grüneisen parameter 1.87 (derived from expansion, compressibility and heat capacity).", "Measured on Co (P63/mmc): Grüneisen parameter 1.87 (expansion).", "Measured: bulk modulus 187 GPa (fcc).", "Measured: density 8.7 g/cm³ (α, fcc, high-temperature phase).", "Measured: density 8.793 g/cm³ (fcc, 298 K, X-ray).", "Measured: density 8.8 g/cm³ (fcc, 298 K).", "Measured on Co (hcp, P63/mmc): heat capacity 5.95 cal/(mol K).", "Measured on Co (phase not stated): heat capacity 26 J/(mol K) (288 to 373 K, mean over range).", "Measured on Co (P63/mmc): heat capacity 24.7 J/(mol K) (at STP).", "Measured: linear thermal expansion coefficient 12.3 10⁻⁶/K (cubic, 298 K).", "Measured: linear thermal expansion coefficient 12.3 10⁻⁶/K (β (fcc), polycrystal, 293 K, β-phase retained at room temperature).", "Measured: volume 11.13 Å³/atom (diffraction).", "Measured: volume 11.13 Å³/atom (291 K, diffraction)."], "ground_state": {"method": "r²SCAN", "program": "dft", "energy_above_hull_meV_per_atom": 6, "magnetic_order": "ferromagnetic"}, "notes_on_the_results": {"notes": ["As a check, a set that samples the zone more coarsely (6 special wavevectors, in supercells of up to 6 atoms) gives a mean coefficient of 8.5 × 10⁻⁶/K and a mean Grüneisen parameter of 1.46. Both sets were chosen by the learned potential PET-OMat, which gives 17.9 × 10⁻⁶/K for the mean coefficient, on a structure that the potential relaxed and DFT didn't.", "In the coarser set of wavevectors, the Grüneisen parameters of the groups of modes differ by up to 0.04, and their mean frequencies by up to 1%.", "No mode at these wavevectors has a negative Grüneisen parameter.", "In DFT the crystal passes our test of stability at the wavevectors that give these numbers, near the volume that zero-point motion gives it. It is stable throughout the zone in the learned potential PET-OMat, on a structure that the potential relaxed and DFT didn't.", "A separate calculation of its harmonic spectrum, by frozen waves, found no imaginary mode at its own wavevectors.", "The remaining notes are on the crystal's structure and ground state.", "The crystal lies 6 meV per atom above another structure of this formula, one from the Materials Project in space group Im-3m."]}, "run_times": {"this_property": ["The learned potential PET-OMat, relaxation, and quasi-harmonic phonons in supercells (1-atom unit cell): 22 s on 4 vCPUs (Intel Xeon).", "r²SCAN single point, 9 runs (spin-polarised): from 8 s (1 atom, 27×27×27 k-mesh) to 3.0 min (6 atoms, 420 k-points) on 4 vCPUs, summing to 5.0 min.", "r²SCAN single point, 33 runs (spin-polarised): from 31 s (6 atoms, 448 k-points, 527 eV cutoff) to 3.4 min (8 atoms, 312 k-points) on 16 vCPUs, summing to 33 min.", "Together these used 9.2 vCPU-hours."]}}